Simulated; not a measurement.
{"material": "amorphous SiO₂/largely crystalline HfO₂ with an oxide layer of 75% Al and 25% Ag", "family": "dipole layers between amorphous silica and largely crystalline hafnia", "design": {"dopant": "Al", "codopant": "Ag", "share": 25}, "added_cations_1e14_per_cm2": {"Ag": 1.81, "Al": 5.44}, "method": "Learned potentials made this structure. NEP89 quenched the two films, and PET-MAD relaxed them, and then, with every mass set to 25 u, melted the middle of the stack at 5000 K, held it at 3200 K for 4.5 ps, cooled it to 1400 K in 9 ps and then to 100 K, and relaxed it. r²SCAN at 500 eV (PAW, Γ point, dipole correction) then relaxed it for up to 12 steps, towards 0.12 eV/Å. Atoms tagged 0 stayed where the potentials put them, and those tagged 2 moved as one body. The undoped stacks' and crystalline oxides' values were calculated beforehand in the DFT code, with the same PAW files. A threshold shift is the vacuum step of a blank, which is the same stack with a layer of HfO₂, less this stack's.", "check_against_measurements": "This method missed its check: for six elements, differences between mean shifts were 0.32 V off, where 0.25 was allowed and predicting no change gives 0.44. That supports a large change's direction, and not its size. The other quantities are unchecked. No measured shift was compared for Ag. Measured with Al alone, in other stacks: +40 mV for each 10¹⁴/cm² (Suarez-Segovia et al., IEEE Electron Device Letters), and +0.12 V for 0.56 nm of its oxide (Zheng et al., IEEE Transactions on Electron Devices, 2022).", "limits": "There is no silicon channel, gate metal or fixed charge, and the layer was put at the interface by hand. The potentials have no explicit long-range electrostatics. PET-MAD's energies favour large dipoles more than r²SCAN's do, so it probably exaggerates differences between layers. The slab's free faces can set its gap. The melt's height is fixed by an assumed volume for each oxide, which the added thickness mostly repeats.", "note": "This is one small glass. Its step scatters from glass to glass by 0.6 to 1.2 V, depending on the layer, so only the mean of many is a prediction. A state's shares are as the DFT code divides it among the atoms, and another division would give other shares.", "zero_of_the_shifts": "The blank only adds HfO₂ to HfO₂, which should shift nothing, yet its vacuum step lies 0.26 ± 0.05 V from that of the stack with no layer, for an unknown cause. So the zero of these shifts is unsure by about that much, and those from the blank were mostly more negative than the measured ones.", "threshold_shift_of_all_cells_V": {"mean": -0.353, "standard_error": 0.078, "cells": 125, "mean_from_the_stack_with_no_layer": -0.095}, "r2SCAN": {"vacuum_step_hafnia_less_silica_eV": -1.568, "slab_gap_eV": 3.522, "highest_filled_state_shares": {"O": 0.85, "Si": 0.01, "Hf": 0.01, "Ag": 0.1, "Al": 0.04}, "lowest_empty_state_shares": {"O": 0.45, "Si": 0.02, "Hf": 0.09, "Ag": 0.4, "Al": 0.04}, "threshold_shift_V": -0.254, "largest_force_left_eV_per_angstrom": 0.078, "dopants": {"Ag": {"effective_coordination_number": 2.94, "oxygen_bond_angstrom": 2.271, "share_of_its_oxygens_on_Si": 0.5, "share_of_its_oxygens_on_Hf": 0.83}, "Al": {"effective_coordination_number": 4.15, "oxygen_bond_angstrom": 1.792, "share_of_its_oxygens_on_Si": 0.35, "share_of_its_oxygens_on_Hf": 0.65}}, "Si_O_Si_bridges": 43, "oxygens_on_one_Si": 10, "O_O_bonds": 0}, "structure_from_the_learned_potentials": {"cell_angstrom": [10.5, 10.5, 28.0], "elements": "O O Si O O O O O O Si Si Si Si O O Si O Si O O O Si Si O O Si O O Si O O O O Si O Si Si O O Si O O O O O O O O Si O O O Si O O O O Si Si Si Si O Si Si O O O O O Si O O Hf O O Hf O Hf Hf O O O Hf Hf O O Hf O Hf O Hf O O O Hf O Hf O O O O O Hf O O O O O O O O O O O O O O O O Hf O O Hf Hf O O O Hf O O Hf Hf O O O Hf O O Hf Hf O Hf Hf Hf O O O O O Ag Al Al O O Ag Al O O O Al Al Al", "tags": "110010010100100011101110111010101001111001101001011001010110000100111010212121212121211122222212111112212222111211112111111211222211222212212122111111111111111111", "positions_angstrom": [[9.799, 2.962, 12.446], [4.802, 8.147, 9.728], [0.344, 5.976, 6.0], [9.718, 9.804, 5.189], [3.811, 3.395, 10.354], [4.152, 6.838, 7.687], [7.251, 0.693, 5.073], [10.12, 4.871, 10.471], [0.529, 8.757, 7.307], [4.046, 0.352, 12.297], [0.458, 9.596, 8.679], [3.5, 6.407, 6.26], [6.663, 5.555, 12.606], [6.832, 5.11, 6.55], [0.654, 3.058, 7.732], [5.507, 4.121, 6.418], [6.965, 0.111, 9.491], [9.815, 8.444, 11.241], [7.953, 5.567, 8.938], [6.113, 8.684, 7.692], [1.547, 2.368, 10.144], [5.139, 3.821, 9.538], [8.722, 5.644, 10.371], [4.323, 5.068, 5.803], [0.888, 8.273, 11.692], [2.315, 8.476, 10.932], [5.862, 4.192, 13.12], [5.189, 3.599, 7.926], [0.43, 2.085, 9.035], [5.562, 2.706, 5.546], [9.217, 8.638, 12.808], [8.28, 10.356, 7.276], [5.29, 0.648, 11.313], [6.818, 10.139, 7.959], [4.544, 0.043, 5.156], [2.606, 2.838, 11.239], [5.602, 3.586, 14.637], [3.226, 9.534, 11.787], [9.828, 9.345, 9.843], [5.759, 1.071, 5.71], [3.595, 9.379, 7.307], [5.576, 6.679, 12.022], [6.288, 2.766, 10.05], [9.48, 6.137, 6.93], [1.924, 3.886, 12.343], [8.721, 3.647, 7.28], [3.735, 7.748, 5.298], [1.864, 9.063, 9.472], [0.486, 8.895, 5.673], [9.572, 1.998, 9.923], [8.943, 7.204, 10.724], [1.92, 6.02, 6.478], [4.563, 8.34, 8.111], [7.82, 1.299, 11.659], [1.916, 9.595, 5.228], [5.143, 5.424, 9.862], [0.292, 7.362, 5.104], [4.662, 6.772, 10.653], [6.584, 1.255, 10.575], [8.717, 0.44, 5.805], [3.476, 9.358, 5.679], [0.119, 4.393, 5.521], [10.071, 3.192, 6.515], [9.438, 1.705, 11.545], [9.642, 1.796, 5.803], [0.574, 0.648, 8.303], [3.07, 7.006, 11.013], [3.057, 1.636, 12.198], [7.623, 5.058, 11.414], [8.234, 5.179, 7.417], [10.309, 0.446, 12.101], [5.866, 0.78, 7.306], [6.516, 5.95, 21.4], [10.306, 5.811, 13.126], [4.767, 7.063, 21.11], [2.916, 1.26, 15.608], [6.515, 4.576, 22.873], [4.588, 10.042, 18.75], [1.268, 3.286, 22.501], [9.969, 0.547, 19.278], [3.018, 4.577, 22.871], [6.495, 0.348, 19.174], [8.267, 8.536, 22.496], [6.589, 1.536, 17.095], [1.27, 9.791, 20.914], [3.073, 7.732, 15.886], [8.257, 4.091, 18.678], [10.438, 3.578, 17.9], [3.016, 5.95, 21.398], [3.016, 9.826, 22.872], [10.017, 0.703, 21.396], [10.017, 4.579, 22.873], [3.017, 2.136, 22.927], [6.517, 7.386, 22.925], [3.465, 7.187, 17.708], [1.268, 4.54, 20.917], [1.272, 10.252, 18.66], [7.922, 7.871, 18.293], [2.004, 0.077, 14.387], [2.978, 3.578, 18.252], [9.105, 3.945, 15.255], [8.265, 4.541, 20.918], [8.267, 3.286, 22.5], [9.706, 0.796, 15.02], [10.017, 2.138, 22.925], [3.016, 7.385, 22.923], [4.767, 1.814, 21.11], [10.017, 7.389, 22.924], [6.266, 3.136, 18.495], [9.931, 5.73, 19.204], [0.472, 8.086, 14.645], [8.265, 9.79, 20.912], [7.928, 5.526, 17.339], [7.706, 10.428, 16.946], [4.591, 0.701, 17.035], [3.016, 0.678, 19.361], [8.266, 7.065, 21.109], [1.249, 6.327, 17.22], [6.554, 5.608, 19.394], [10.06, 2.528, 16.052], [5.276, 8.189, 18.127], [8.376, 2.462, 17.438], [1.364, 4.681, 18.681], [6.516, 0.7, 21.4], [3.98, 3.18, 14.705], [3.041, 5.906, 19.299], [10.016, 9.829, 22.866], [1.268, 8.536, 22.497], [4.766, 9.788, 20.916], [1.268, 1.817, 21.11], [0.178, 10.049, 13.872], [9.675, 6.983, 17.554], [4.768, 4.538, 20.915], [6.518, 2.136, 22.926], [6.518, 9.827, 22.872], [4.767, 8.534, 22.499], [2.801, 8.851, 18.552], [8.267, 1.817, 21.109], [3.016, 0.7, 21.401], [4.718, 4.361, 18.823], [1.266, 7.066, 21.108], [8.4, 9.819, 18.666], [10.016, 5.951, 21.401], [4.768, 3.285, 22.498], [1.577, 0.805, 17.022], [10.291, 8.835, 18.037], [4.988, 5.824, 17.478], [1.511, 2.761, 15.192], [9.099, 6.75, 15.633], [4.236, 8.929, 14.661], [1.628, 6.917, 15.316], [2.403, 3.933, 14.168], [2.235, 5.519, 14.624], [6.281, 4.683, 15.571], [7.188, 0.637, 13.813], [6.498, 6.773, 18.064], [4.625, 0.305, 13.811], [6.294, 2.189, 15.201], [7.612, 6.183, 13.784], [7.953, 5.286, 15.414], [0.098, 4.478, 12.125], [9.489, 7.102, 13.88]]}, "structure_after_r2SCAN": {"cell_angstrom": [10.5, 10.5, 28.0], "elements": "O O Si O O O O O O Si Si Si Si O O Si O Si O O O Si Si O O Si O O Si O O O O Si O Si Si O O Si O O O O O O O O Si O O O Si O O O O Si Si Si Si O Si Si O O O O O Si O O Hf O O Hf O Hf Hf O O O Hf Hf O O Hf O Hf O Hf O O O Hf O Hf O O O O O Hf O O O O O O O O O O O O O O O O Hf O O Hf Hf O O O Hf O O Hf Hf O O O Hf O O Hf Hf O Hf Hf Hf O O O O O Ag Al Al O O Ag Al O O O Al Al Al", "tags": "110010010100100011101110111010101001111001101001011001010110000100111010212121212121211122222212111112212222111211112111111211222211222212212122111111111111111111", "positions_angstrom": [[9.674, 3.026, 12.336], [4.722, 8.18, 9.724], [0.344, 5.976, 6.0], [9.718, 9.804, 5.189], [3.611, 3.424, 10.2], [4.152, 6.838, 7.687], [7.251, 0.693, 5.073], [10.015, 4.926, 10.378], [0.529, 8.757, 7.307], [3.894, 0.42, 12.308], [0.458, 9.596, 8.679], [3.5, 6.407, 6.26], [6.49, 5.591, 12.452], [6.832, 5.11, 6.55], [0.654, 3.058, 7.732], [5.507, 4.121, 6.418], [6.88, 0.116, 9.503], [9.678, 8.488, 11.149], [7.846, 5.608, 8.888], [6.113, 8.684, 7.692], [1.364, 2.346, 10.184], [5.018, 3.829, 9.518], [8.612, 5.684, 10.305], [4.323, 5.068, 5.803], [0.738, 8.325, 11.665], [2.196, 8.519, 10.958], [5.643, 4.244, 12.907], [5.189, 3.599, 7.926], [0.332, 2.078, 9.004], [5.562, 2.706, 5.546], [8.98, 8.713, 12.65], [8.28, 10.356, 7.276], [5.197, 0.595, 11.372], [6.818, 10.139, 7.959], [4.544, 0.043, 5.156], [2.462, 2.906, 11.172], [5.338, 3.693, 14.427], [3.084, 9.586, 11.816], [9.753, 9.353, 9.75], [5.759, 1.071, 5.71], [3.595, 9.379, 7.307], [5.448, 6.761, 11.952], [6.101, 2.75, 10.098], [9.48, 6.137, 6.93], [1.778, 4.0, 12.225], [8.721, 3.647, 7.28], [3.735, 7.748, 5.298], [1.829, 9.092, 9.484], [0.486, 8.895, 5.673], [9.42, 2.021, 9.813], [8.819, 7.241, 10.634], [1.92, 6.02, 6.478], [4.563, 8.34, 8.111], [7.695, 1.361, 11.647], [1.916, 9.595, 5.228], [5.0, 5.43, 9.866], [0.292, 7.362, 5.104], [4.524, 6.805, 10.609], [6.452, 1.243, 10.592], [8.717, 0.44, 5.805], [3.476, 9.358, 5.679], [0.119, 4.393, 5.521], [10.071, 3.192, 6.515], [9.294, 1.766, 11.446], [9.642, 1.796, 5.803], [0.574, 0.648, 8.303], [2.945, 7.051, 10.999], [2.963, 1.739, 12.144], [7.497, 5.077, 11.314], [8.234, 5.179, 7.417], [10.161, 0.495, 11.971], [5.866, 0.78, 7.306], [6.081, 6.178, 21.137], [10.114, 5.889, 13.025], [4.332, 7.292, 20.846], [2.623, 1.405, 15.381], [6.08, 4.805, 22.609], [4.161, 10.269, 18.509], [0.834, 3.515, 22.237], [9.541, 0.763, 19.016], [2.583, 4.806, 22.608], [6.085, 0.567, 18.92], [7.833, 8.765, 22.233], [6.224, 1.731, 16.89], [0.835, 10.02, 20.65], [2.658, 7.932, 15.681], [7.891, 4.255, 18.446], [10.074, 3.737, 17.702], [2.581, 6.178, 21.134], [2.582, 10.055, 22.609], [9.582, 0.932, 21.133], [9.582, 4.808, 22.61], [2.583, 2.365, 22.664], [6.083, 7.615, 22.662], [3.078, 7.414, 17.48], [0.834, 4.769, 20.653], [0.853, 10.479, 18.399], [7.519, 8.062, 18.03], [1.72, 0.138, 14.252], [2.599, 3.812, 17.978], [8.808, 4.05, 15.089], [7.831, 4.77, 20.654], [7.833, 3.514, 22.236], [9.395, 0.888, 14.867], [9.582, 2.366, 22.661], [2.582, 7.614, 22.659], [4.332, 2.043, 20.846], [9.582, 7.618, 22.661], [5.888, 3.37, 18.249], [9.536, 5.928, 18.969], [0.132, 8.181, 14.513], [7.831, 10.019, 20.649], [7.56, 5.676, 17.129], [7.283, 10.58, 16.691], [4.199, 0.934, 16.82], [2.588, 0.911, 19.105], [7.832, 7.294, 20.845], [0.854, 6.483, 16.978], [6.107, 5.862, 19.142], [9.784, 2.643, 15.874], [4.872, 8.418, 17.908], [8.022, 2.598, 17.254], [0.98, 4.881, 18.43], [6.082, 0.929, 21.136], [3.722, 3.305, 14.536], [2.64, 6.128, 19.046], [9.582, 10.058, 22.602], [0.834, 8.765, 22.233], [4.332, 10.016, 20.652], [0.834, 2.046, 20.846], [-0.093, 10.121, 13.758], [9.292, 7.182, 17.344], [4.333, 4.767, 20.651], [6.083, 2.365, 22.662], [6.083, 10.056, 22.608], [4.333, 8.762, 22.235], [2.388, 9.09, 18.285], [7.832, 2.046, 20.845], [2.582, 0.929, 21.137], [4.335, 4.597, 18.549], [0.832, 7.295, 20.844], [7.993, 10.007, 18.414], [9.581, 6.18, 21.137], [4.333, 3.514, 22.235], [1.162, 1.031, 16.776], [9.883, 9.041, 17.809], [4.602, 6.054, 17.19], [1.215, 2.914, 14.971], [8.78, 6.866, 15.455], [4.074, 8.978, 14.579], [1.278, 7.003, 15.138], [2.174, 4.082, 14.033], [2.056, 5.664, 14.498], [5.967, 4.825, 15.35], [7.16, 0.623, 13.882], [6.086, 6.999, 17.8], [4.335, 0.449, 13.865], [6.047, 2.324, 14.984], [7.417, 6.247, 13.617], [7.658, 5.386, 15.251], [-0.048, 4.548, 12.036], [9.196, 7.165, 13.709]]}, "run_times": ["melt and quench of 2 cells with the learned potential PET-MAD, 64 runs (162 atoms): 2,179 to 6,500 s each on 4 vCPUs (AMD EPYC, Intel Xeon).", "r²SCAN relaxation, 127 runs (162 atoms): 92 to 948 s each on 16 vCPUs (AMD EPYC, Intel Xeon).", "HSE06 single point, 4 runs (162 atoms): 328 to 1,134 s each on 16 vCPUs (AMD EPYC, Intel Xeon)."]}